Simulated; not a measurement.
{"film": "amorphous InGaZnO₄ (cooled at 3 K/ps)", "defect": "one H in an oxygen vacancy", "method": "Plane-wave PAW DFT in VASP 6.6.1, with the potentials In_d, Ga_d_GW, Zn, O and H, at 450 eV, in a periodic amorphous cell of about 72 metal atoms, made self-consistent at the one k-point (¼, ¼, ¼). Each run begins with a rough one in PBEsol, which in a charged cell gives a BRMIX warning, as it starts from neutral atoms. Every run is a single point at a structure that r²SCAN relaxed in our DFT code, in a cell that a learned potential had quenched. A defect's structure is a minimum from a search about one site. It needn't be the lowest there, nor its charge the stable one. The cell has one defect for about 100 O, and a uniform background cancels any charge. Its O are matched to the perfect film's by the least movement, which also names any vacant site, and a distance from the defect is from the nearest of that site and its H. r²SCAN and LAK are meta-GGAs, and HSE06 is a screened hybrid. A hyperfine coupling, as ESR or ENDOR sees it, is between the cell's one unpaired electron and a nucleus, with the atoms at rest, scalar relativity and no spin–orbit coupling. It has an isotropic (Fermi contact) part and a dipolar one, and its principal values include both. The core's polarisation is included for O, and left out for the metals. The nuclear g-factors are 5.586 for ¹H, −0.758 for ¹⁷O, 1.231 for ¹¹⁵In, 1.344 for ⁶⁹Ga and 0.350 for ⁶⁷Zn, from PySCF's table. An atom's spin is that within its own sphere, so the atoms' spins add up to less than one, and H's small sphere holds only about 37% of a neutral H atom's. The spread is the share of the atoms over which the spin lies, by the participation ratio of their spins' sizes. The pattern's standard deviation is that in field of all the ESR lines together, resolved splittings included, from the couplings of all the cell's In, Ga and H, taken as those isotopes, over all directions, at a g of 2 and in a much greater field. It isn't one line's width, and where one nucleus gives most of it, ESR may see separate lines. In, Ga and Zn count as bonded to O within 2.65, 2.35 and 2.5 Å, and to H within 2.45, 2.2 and 2.25, and H to O within 1.3.", "film's_making": "The film is modelled by 8 cubic, periodic and stoichiometric cells of 168 atoms, with no surface and no hydrogen of their own. A learned potential cooled each from a melt, at 3 K/ps from 1,900 to 700 K, at no pressure. r²SCAN relaxed the cells to zero pressure, though a cube keeps a shear stress of about 1 GPa, and aged them: it put a vacancy (neutral, and +2) or a proton at each O, or a hydride beside each metal atom, relaxed, undid that and relaxed again, and kept any form that was over 0.04 eV lower with no O–O or metal–metal bond. A wider search can still find lower ones. A sputtered or ALD film isn't made so, and its structure may differ.", "known_errors": "Such a form is almost never the stable one, and many sites have none. Of about 2,100, 99% lay over the mean of the two neighbouring charges in HSE06, and a neutral H atom by 1.7 to 3.2 eV. In eight small radicals in r²SCAN, each element's largest principal values were on average within 3% of those of PySCF with all electrons. In another, whose spin lies in a p orbital of O, r²SCAN's isotropic part there was 50% too large, and HSE06's 4%. At a Zn with spin in its d shell, the core's term that is left out can exceed the isotropic coupling. In six defects' cells in r²SCAN, four k-points moved the largest isotropic coupling by at most 3%, though in three the gap closed, so a larger cell, which wasn't tried, might not hold the electron so. LAK's and HSE06's values are at r²SCAN's structure, and would differ at their own. No second code has repeated a film.", "lab_check": "Against the largest principal values at ten nuclei, of interstitial Zn in ZnSe, H in CaF₂, muonium in MgO and the radicals ZnH, GaO and InO, HSE06's median miss was 5%, with eight within 30%, which passes our bars of 15% and three quarters. r²SCAN's was 5%, and LAK's 6%. But the only Ga and In among them, in GaO and InO, were 46 and 68% too small in HSE06, 30 and 44% in r²SCAN, and 10 and 12% in LAK. We found no measured coupling of a vacancy, or in a film.", "series": "Hyperfine couplings: single H atoms in oxygen vacancies in amorphous InGaZnO₄ (cooled at 3 K/ps)", "cell": {"name": "cell 5, site 127", "atoms_with_no_defect": "In24 Ga24 Zn24 O96", "side_Å": 12.88, "film's_density_g/cm³": 5.88}, "charge": "0", "hydrogen_is": "H on metal", "metals_about_the_vacant_site_in_the_perfect_film": "In2Zn", "atoms_within_4_Å_of_the_defect_or_described_below,_by_their_numbers_in_this_cell,_xyz_in_Å": "the vacant site: 1.47 0.60 0.49; H 167: 0.00 0.00 0.00; Zn 52: -0.52 1.31 0.70; Zn 50: -1.39 -0.66 -0.92; In 17: 1.85 -0.61 1.94; In 8: 2.33 -0.32 -1.18; O 123: 0.25 -1.38 -1.69; O 133: 2.42 -2.00 0.30; O 103: -0.23 1.52 2.55; O 110: -2.50 1.23 0.54; O 122: 0.07 -1.58 2.36; O 163: 1.78 1.42 -2.26; O 128: 2.40 1.16 3.21; O 89: -0.52 2.78 -0.76; O 157: -2.33 -1.85 0.51; O 114: 1.28 3.54 1.41; O 156: 4.02 2.47 1.04; O 76: 4.43 0.17 -0.82; Ga 28: 1.22 2.62 3.06; Ga 25: -1.10 -2.76 1.52; Zn 58: -2.28 2.06 -1.35; O 125: -1.49 1.15 -2.98; Zn 70: 0.12 2.31 -2.68; In 13: 1.08 -3.25 -0.90; O 135: -3.17 -0.62 -1.71; In 0: -3.49 -0.43 1.50; Ga 35: 3.09 3.98 1.31; Ga 24: 4.95 1.94 -0.46; O 92: -0.39 -3.91 0.32; Ga 44: -0.19 4.17 0.42; O 102: 3.22 -1.47 3.37; Ga 31: 0.10 -2.07 -3.41; In 4: 3.90 -3.66 0.60; In 9: 5.94 -1.23 -0.51", "about_this_form": ["In r²SCAN this form's highest filled level lies over the conduction edge or within 0.3 eV of it, so in a larger cell the band may take its electrons."], "electrons": "one more than O²⁻, OH⁻, H⁻ and H₂ need", "spin's_spread": {"r²SCAN": 0.062, "LAK": 0.054, "HSE06": 0.048}, "atom_with_the_most_spin_in_its_sphere": {"r²SCAN": "In 17", "LAK": "In 17", "HSE06": "In 17"}, "nuclei,_which_are_any_H_and_the_atoms_with_the_most_spin_or_contact_density": [{"nucleus": "¹H of atom 167", "neighbours_(and_how_many_O_each_metal_has)": "Zn at 1.57 Å (3 O), Zn at 1.80 Å (3 O); nearest O at 2.19 and 2.84 Å", "spin_in_s,_p_and_d": {"r²SCAN": "0.020 0.001 0.000", "LAK": "0.019 0.001 0.000", "HSE06": "0.018 0.001 0.000"}, "isotropic_coupling_MHz": {"r²SCAN": 80.6, "LAK": 76.9, "HSE06": 69.3}, "principal_values_MHz": {"r²SCAN": [76.5, 77.1, 88.1], "LAK": [72.4, 73.1, 85.3], "HSE06": [64.6, 65.2, 78.3]}}, {"nucleus": "¹¹⁵In of atom 17", "neighbours": "O at 2.07, 2.16, 2.23 and 2.24 Å; nearest metal In at 3.17 Å", "from_the_defect_Å": 1.92, "in_the_perfect_film": "O at 2.04, 2.07, 2.11, 2.21 and 2.28 Å; nearest metal Zn at 3.20 Å", "moved_from_there_Å": 0.12, "spin_in_s,_p_and_d": {"r²SCAN": "0.109 0.048 0.003", "LAK": "0.120 0.057 0.001", "HSE06": "0.132 0.051 0.005"}, "isotropic_coupling_MHz": {"r²SCAN": 3457, "LAK": 3525, "HSE06": 3793}, "principal_values_MHz": {"r²SCAN": [3403, 3409, 3559], "LAK": [3461, 3470, 3644], "HSE06": [3732, 3739, 3908]}}, {"nucleus": "¹⁷O of atom 133", "neighbours_(and_how_many_O_each_metal_has)": "In at 2.18 Å (5 O), In at 2.23 Å (4 O), In at 2.23 Å (5 O), In at 2.25 Å (6 O)", "from_the_defect_Å": 2.77, "in_the_perfect_film": "In at 2.15 Å (5 O), In at 2.18 Å (6 O), In at 2.21 Å (5 O), In at 2.35 Å (6 O)", "moved_from_there_Å": 0.07, "spin_in_s,_p_and_d": {"r²SCAN": "0.015 0.066 0.000", "LAK": "0.015 0.072 0.000", "HSE06": "0.017 0.069 0.000"}, "isotropic_coupling_MHz": {"r²SCAN": -140, "LAK": -143, "HSE06": -157}, "principal_values_MHz": {"r²SCAN": [-126, -127, -166], "LAK": [-129, -130, -168], "HSE06": [-142, -144, -187]}}, {"nucleus": "¹¹⁵In of atom 8", "neighbours": "O at 2.10, 2.13, 2.18, 2.23 and 2.39 Å; nearest metal In at 3.17 Å", "from_the_defect_Å": 2.09, "in_the_perfect_film": "O at 2.04, 2.10, 2.15, 2.19, 2.35 and 2.43 Å; nearest metal In at 3.20 Å", "moved_from_there_Å": 0.08, "spin_in_s,_p_and_d": {"r²SCAN": "0.051 0.024 0.004", "LAK": "0.053 0.027 0.004", "HSE06": "0.058 0.025 0.005"}, "isotropic_coupling_MHz": {"r²SCAN": 1574, "LAK": 1487, "HSE06": 1659}, "principal_values_MHz": {"r²SCAN": [1544, 1546, 1631], "LAK": [1452, 1455, 1553], "HSE06": [1626, 1628, 1723]}}, {"nucleus": "¹⁷O of atom 128", "neighbours_(and_how_many_O_each_metal_has)": "Ga at 1.89 Å (5 O), In at 2.14 Å (6 O), In at 2.24 Å (4 O), In at 2.28 Å (6 O)", "from_the_defect_Å": 2.93, "in_the_perfect_film": "Ga at 1.89 Å (4 O), In at 2.12 Å (5 O), In at 2.28 Å (5 O), In at 2.30 Å (6 O)", "moved_from_there_Å": 0.07, "spin_in_s,_p_and_d": {"r²SCAN": "0.006 0.030 0.000", "LAK": "0.006 0.035 0.000", "HSE06": "0.007 0.032 0.000"}, "isotropic_coupling_MHz": {"r²SCAN": -60.2, "LAK": -61.0, "HSE06": -62.3}, "principal_values_MHz": {"r²SCAN": [-54.2, -54.3, -72.2], "LAK": [-54.5, -54.8, -73.8], "HSE06": [-55.8, -55.8, -75.4]}}, {"nucleus": "¹¹⁵In of atom 4", "neighbours": "O at 2.12, 2.14, 2.15, 2.16, 2.25 and 2.29 Å; nearest metal Ga at 3.17 Å", "from_the_defect_Å": 4.9, "in_the_perfect_film": "O at 2.12, 2.14, 2.15, 2.16, 2.18 and 2.30 Å; nearest metal Ga at 3.16 Å", "moved_from_there_Å": 0.02, "spin_in_s,_p_and_d": {"r²SCAN": "0.008 0.003 0.001", "LAK": "0.007 0.004 0.001", "HSE06": "0.008 0.004 0.001"}, "isotropic_coupling_MHz": {"r²SCAN": 253, "LAK": 208, "HSE06": 231}, "principal_values_MHz": {"r²SCAN": [248, 248, 262], "LAK": [203, 204, 218], "HSE06": [226, 226, 242]}}, {"nucleus": "¹¹⁵In of atom 9", "neighbours": "O at 2.06, 2.08, 2.14, 2.22 and 2.34 Å; nearest metal Ga at 3.03 Å", "from_the_defect_Å": 4.93, "in_the_perfect_film": "O at 2.06, 2.08, 2.15, 2.22 and 2.31 Å; nearest metal Ga at 3.04 Å", "moved_from_there_Å": 0.03, "spin_in_s,_p_and_d": {"r²SCAN": "0.006 0.001 0.000", "LAK": "0.005 0.001 0.000", "HSE06": "0.005 0.001 0.000"}, "isotropic_coupling_MHz": {"r²SCAN": 177, "LAK": 132, "HSE06": 138}, "principal_values_MHz": {"r²SCAN": [176, 176, 180], "LAK": [131, 131, 135], "HSE06": [137, 137, 141]}}], "ESR_pattern's_standard_deviation_mT": {"whole": {"r²SCAN": 391.6, "LAK": 393.7, "HSE06": 426.0}, "without_the_nucleus_that_adds_most": {"r²SCAN": 165.7, "LAK": 155.3, "HSE06": 173.0}}, "run_times": ["r²SCAN single point with spin, and hyperfine couplings, in VASP (168 atoms): 1,159 s on 16 vCPUs (Intel Xeon).", "LAK single point with spin, and hyperfine couplings, in VASP (168 atoms): 2,616 s on 16 vCPUs (AMD EPYC).", "HSE06 single point with spin, and hyperfine couplings, in VASP (168 atoms): 3,586 s on 32 vCPUs (AMD EPYC)."]}